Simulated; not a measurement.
{"formula": "Rh6In5Al", "space_group": "Cmmm", "property": "Bader charges", "method": {"name": "r²SCAN, with Bader's analysis of the density", "program": "our DFT code", "known_error": "In our tests on over 100 crystals, our DFT code's and VASP's mean charges of an element differed by 0.01 e in the median, and by about 0.3 e at most, in perchlorates, where our DFT code's match a calculation with all the electrons."}, "notes": ["Sites are numbered by element in the order of the structure's list, and are given only where an element's atoms differ by 0.05 e or more.", "A Bader charge is not an oxidation state: in a salt it's usually smaller, and in an alloy it also counts how the atoms share the space.", "Our own script averages the atoms' charges, and gives any maximum of the density on a bond between two like atoms of a non-metal or metalloid to those atoms.", "Electrons between the atoms, as in an electride, count as an atom's unless the density has a maximum there."], "structure": {"cell": {"a": 4.494, "b": 13.497, "c": 6.312}, "sites": [["Rh", "4k", 0, 0, 0.2604], ["Rh", "8n", 0, 0.339, 0.2557], ["In", "2b", 0.5, 0, 0], ["In", "4i", 0, 0.1675, 0], ["In", "4j", 0, 0.1671, 0.5], ["Al", "2c", 0.5, 0, 0.5]], "relaxed_in": "r²SCAN", "starting_structure": "a calculated one from the Alexandria database"}, "values": {"mean_charges_e": {"Rh": -0.88, "In": 0.69, "Al": 1.81}, "charges_of_unlike_sites_e": {"Rh1": -0.92, "Rh2": -0.86}, "mean_basin_volumes_Å3": {"Rh": 18.5, "In": 14.7, "Al": 6.8}}, "ground_state": {"method": "r²SCAN", "program": "our DFT code", "energy_above_hull_meV_per_atom": 35, "magnetic_order": "none"}, "run_times": {"this_property": ["Our DFT code, r²SCAN single point with Bader charges (12 atoms, 480 k-points): 21 s on 16 vCPUs (AMD EPYC)."]}}